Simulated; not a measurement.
{"subject": "Diffusion of one Pt adatom on Co(0001) under 1.5% of biaxial tension", "series": ["Adatoms on Co(0001) under 1.5% of biaxial tension, in which the adatom changes", "Pt adatoms on Co(0001), under strain, in which the biaxial strain changes"], "substrate": "The cell has Co₆₄ and one adatom, in 10.21 × 10.21 Å at 60°, and is 22.0 Å high. It was cut from the hcp crystal (a = 2.516 Å in RPBE, and r²SCAN+rVV10's c/a of 1.626), with close-packed rows along x, and its lowest 32 atoms are held. In RPBE the slab's moments of over 0.3 μB are all parallel. The clean slab was relaxed in each semilocal method, also from one random shake, which found nothing lower by over 0.02 eV. No other reconstruction was tried, whatever the real face does.", "method": {"RPBE": "Plane-wave PAW in the DFT code, with a cutoff of 420 eV (the middle of a smooth one), 3 × 3 k-points centred on Γ, Gaussian smearing of 0.15 eV extrapolated to zero, and a dipole correction. Spin is collinear, with a free moment. Each site and saddle is converged to 0.03 eV/Å on DFT's own forces, and each saddle's DFT curvature along its path is negative or nearly zero, unless a doubt says otherwise. Forces had an SCF tolerance of 1e-6 eV an atom, which is looser than the default. Each energy had the default, and the program's search for lower electronic states. In a magnetic slab that search keeps the order of the slab's moments.", "r²SCAN+rVV10": "Converged in the same way at its own lattice constant (-2.1%), with a cutoff of 570 eV. Its points began at RPBE's, and it had no search of its own for other sites or paths.", "search": "The learned potential PET-OMat-S v1.0.0, corrected to this case's 33 RPBE points, proposed the structures. From 6 unlike places it found 2 sites and traced 2 paths between sites, and 4 exchanges with one surface atom, of which DFT followed the lowest if it came within about 0.6 eV of the hops. Every energy here is DFT's, but which sites a saddle joins, and the stability of each point in other directions, rest on that corrected potential. An exchange that DFT didn't follow can still end far below the adatom's lowest site.", "left_out": "The energies have no zero-point or thermal part, and no spin–orbit coupling. The cell is neutral, and the surface has no defects but those named."}, "known_errors": ["No measurement on a strained, capped, alloyed or partly covered metal was compared. Against 87 measured barriers on flat faces, mostly of metals, r²SCAN+rVV10's median error is 26% (0.08 eV), more often too high than too low, which misses our mark of 20%. Between cases that share an adatom or a substrate and differ by over 0.1 eV, it has the right order in 169 of 186 pairs, with a mean error of 47% of the mean difference. The measurements have errors too, and those of different laboratories sometimes differ severalfold. On the 67 that all three have, the median errors are 25% in r²SCAN+rVV10, 26% in PBEsol and 19% in RPBE.", "Against 26 measured adsorption energies of metal atoms, nearly all on metals, r²SCAN+rVV10's median error is 26% (0.53 eV; always guessing the measured median gives 15%), and it binds too strongly in 21. That misses our mark of 10%.", "A harder search from other starts, begun on another potential, was made for 24 random cases of this sort. It changed none of 31 barriers by over 0.03 eV, and 2 more had a value in only one of the searches. Rearranged structures are only met by chance, and it met one over 0.1 eV below the usual search's lowest in 1 of those cases. In one its lowest site was 1.6 eV (20%) higher.", "In 15 random cases on flat metals, two more layers with a finer k-mesh and more vacuum changed barriers by a mean of 0.01 eV (2% of their mean size) and at most 0.03 eV, and adsorption energies by a mean of 0.04 eV (1% or less of their mean size) and at most 0.14 eV. In 1 case the larger cell gave no barrier. In one more the two cells' lowest sites were unlike structures, 2.8 eV apart.", "In 11 random cases on flat metals, a wider cell changed barriers by a mean of 0.01 eV (3% of their mean size) and at most 0.07 eV, and adsorption energies by a mean of 0.04 eV (1% of their mean size) and at most 0.11 eV. In one more the two cells' lowest sites were unlike structures, 1.1 eV apart."], "meanings": "An adsorption energy is from the clean slab and the free atom, and is negative where the atom binds. A barrier for hopping is the highest saddle on the lowest route that was found from the adatom's lowest site to a copy of it, less that site's energy. A structure counts as rearranged, and not as a site, if an atom of the slab has left its place, or if the adatom lies over 2 Å below where it would touch the slab from above (by covalent radii).", "energies_eV": {"barrier for hopping, in the easiest direction": {"RPBE": 0.159, "r²SCAN+rVV10": 0.095}, "adsorption energy": {"RPBE": -4.445, "r²SCAN+rVV10": -5.43}}, "rates_per_second": {"about": "At 25, 100, 250 and 400 °C, for crossing one copy of that saddle from the site that its barrier counts from, by transition-state theory with no tunnelling or recrossing. Every method takes RPBE's prefactors, which treat the adatom alone, on a held slab, as a quantum harmonic oscillator. The prefactors haven't been checked against measurements, and an error of 0.1 eV in a barrier changes a rate 49-fold at 25 °C and 5.6-fold at 400 °C.", "hopping, in the easiest direction": {"prefactor": "1.6e12, 1.6e12, 1.6e12, 1.6e12 (from vibrations of 1.9, 1.9 and 4.1 THz at the site, and 2.3 and 4.1 THz across the saddle)", "note": "The barrier is under 3 kT from 100 °C in r²SCAN+rVV10, and from 400 °C in RPBE. The motion is then no longer by separate hops, and the rate is only a scale.", "RPBE": "3.3e9, 1.1e10, 4.7e10, 1.0e11", "r²SCAN+rVV10": "4.0e10, 8.4e10, 2.0e11, 3.1e11"}}, "routes_in_RPBE": {"barrier for hopping, in the easiest direction": "Routes of this height span the whole plane. On the corrected potential one of them has 2 moves, of 1.5 and 1.5 Å, and advances by (1.3, 2.2) Å."}, "sites_and_saddles_in_RPBE": {"lowest site": {"place": "an hcp hollow (above an atom of the second layer)", "nearest_neighbours_A": "3 Co at 2.43", "height_over_the_clean_slab's_outermost_atom_A": 1.92, "most_displaced_atom_of_the_slab": "Co, by 0.10 Å", "adatom's_Bader_charge_e": -0.52, "adatom's_Hirshfeld_moment_muB_along_the_top_layer's": 0.62, "change_in_the_work_function_eV": -0.15, "atoms_around_the_adatom_A": "Pt 0.00 0.00 0.00; Co 1.35 -0.78 -1.87; Co 0.00 1.56 -1.87; Co -1.35 -0.78 -1.87; Co 0.00 -2.96 -1.91; Co 2.56 1.48 -1.91; Co -2.57 1.48 -1.91; Co 0.00 0.00 -3.84"}, "saddle of the hop": {"energy_over_the_lowest_site_eV": 0.159, "place": "0.2 Å from a bridge", "nearest_neighbours_A": "2 Co at 2.40, 1 Co at 2.63", "height_over_the_clean_slab's_outermost_atom_A": 1.91, "most_displaced_atom_of_the_slab": "Co, by 0.14 Å", "adatom's_Bader_charge_e": -0.53, "adatom's_Hirshfeld_moment_muB_along_the_top_layer's": 0.6, "change_in_the_work_function_eV": -0.16, "adatom's_rough_share_of_the_motion_along_the_path": 0.89, "atoms_around_the_adatom_A": "Pt 0.00 0.00 0.00; Co -1.41 0.23 -1.92; Co 1.41 0.23 -1.92; Co 0.00 -1.94 -1.78; Co 0.00 2.40 -1.84; Co 2.58 -1.99 -1.92; Co -2.58 -1.99 -1.92; Co 0.00 0.97 -3.84; Co -2.58 2.46 -1.92; Co 2.58 2.46 -1.92"}, "other site 1": {"energy_over_the_lowest_site_eV": 0.134, "place": "an fcc hollow (above no atom of the second layer)", "nearest_neighbours_A": "3 Co at 2.44", "height_over_the_clean_slab's_outermost_atom_A": 1.95, "most_displaced_atom_of_the_slab": "Co, by 0.10 Å", "adatom's_Bader_charge_e": -0.52, "adatom's_Hirshfeld_moment_muB_along_the_top_layer's": 0.6, "change_in_the_work_function_eV": -0.16, "atoms_around_the_adatom_A": "Pt 0.00 0.00 0.00; Co 1.34 0.78 -1.89; Co 0.00 -1.55 -1.89; Co -1.34 0.78 -1.89; Co 2.56 -1.48 -1.94; Co 0.00 2.96 -1.94; Co -2.57 -1.48 -1.94; Co 1.27 -0.73 -3.88; Co 0.00 1.47 -3.87; Co -1.27 -0.73 -3.88"}}, "clean_surface": {"work_function_eV": {"RPBE": 4.68, "r²SCAN+rVV10": 5.02}, "top_layer's_d_band_centre_from_the_Fermi_level_eV": {"RPBE": {"Co": -1.34}}, "largest_Hirshfeld_moment_of_an_atom_muB": {"RPBE": 1.81, "r²SCAN+rVV10": 1.88}}, "free_atom": {"moment_muB": {"RPBE": 2.0, "r²SCAN+rVV10": 2.0}}, "run_times": ["r²SCAN+rVV10 relaxation of a bulk metal in the DFT code (2 atoms): 14 s on 8 vCPUs (AMD EPYC).", "r²SCAN+rVV10 relaxation of a clean slab (64 atoms): 368 s on 16 vCPUs (AMD EPYC).", "RPBE relaxation of a bulk metal in the DFT code (2 atoms): 13 s on 8 vCPUs (AMD EPYC).", "RPBE relaxation of a clean slab, 2 runs (64 atoms): 44 to 625 s each on 16 vCPUs (AMD EPYC, Intel Xeon).", "search for sites and paths on the learned potential PET-OMat-S v1.0.0 (65 atoms): 203 s on 8 vCPUs (AMD EPYC).", "RPBE single points that steer the search in the DFT code, 2 runs (65 atoms): 203 to 795 s each on 16 vCPUs (AMD EPYC 9755, Intel Xeon).", "search for sites and paths on the learned potential PET-OMat-S v1.0.0, corrected to the DFT points so far, 3 runs (65 atoms): 132 to 302 s each on 8 vCPUs (AMD EPYC).", "RPBE points that settle a minimum, and its search for lower states, in the DFT code, 2 runs (65 atoms): 539 to 1,147 s each on 16 vCPUs (Intel Xeon).", "RPBE points that settle a saddle, and its search for lower states, in the DFT code (65 atoms): 1,299 s on 16 vCPUs (Intel Xeon).", "RPBE single point of a clean slab, with the search for lower states, in the DFT code (64 atoms): 212 s on 16 vCPUs (Intel Xeon).", "RPBE states of a free atom in the DFT code (1 atoms): 24 s on 8 vCPUs (AMD EPYC).", "RPBE single points for the adatom's vibrations in the DFT code, 2 runs (65 atoms): 328 to 382 s each on 16 vCPUs (AMD EPYC, AMD EPYC 9755).", "r²SCAN+rVV10 single point of a clean slab, with the search for lower states, in the DFT code (64 atoms): 409 s on 16 vCPUs (AMD EPYC).", "r²SCAN+rVV10 states of a free atom in the DFT code (1 atoms): 323 s on 8 vCPUs (AMD EPYC).", "r²SCAN+rVV10 points that settle a minimum, and its search for lower states, in the DFT code, 2 runs (65 atoms): 756 to 876 s each on 16 vCPUs (AMD EPYC, Intel Xeon).", "r²SCAN+rVV10 points that settle a saddle, and its search for lower states, in the DFT code (65 atoms): 2,988 s on 16 vCPUs (AMD EPYC)."]}